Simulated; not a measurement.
{"formula": "YPdZn", "space_group": "Cmcm", "property": "plasma frequency and Fermi velocity", "method": {"name": "r²SCAN", "program": "The DFT code and BoltzTraP2 26.3.1", "known_error": "In our tests on 28 metals, its plasma frequencies missed the measured ones by 13% in the median and were mostly too high, most of all in the magnets Fe and FeSn, at 1.7 and 2.6 times the measured."}, "notes": ["BoltzTraP2 interpolated the bands from 808 irreducible k-points. The sums over the Fermi surface are at 300 K, without spin–orbit coupling. The plasma frequency is Drude's, unscreened. All electrons are taken to have one mean free path λ, which isn't calculated. Correlations that make electrons heavier are left out."], "caution": "The crystal's structure or ground state is in some doubt; see the notes after the results.", "values": {"plasma_frequency_eV": 4.67, "rms_fermi_velocity_1e5_m_per_s": 5.62, "resistivity_times_mean_free_path_1e-16_ohm_m2": 14.2, "lowest_plasma_frequency_eV": 4.03, "highest_plasma_frequency_eV": 5.6, "resistivity_times_mean_free_path_along_best_axis_1e-16_ohm_m2": 11.3, "resistivity_times_mean_free_path_along_worst_axis_1e-16_ohm_m2": 17.3}, "structure": {"cell": {"a": 4.334, "b": 9.831, "c": 5.464}, "sites": [["Y", "4c", 0, 0.294, 0.25], ["Pd", "4c", 0, 0.5875, 0.25], ["Zn", "4a", 0, 0, 0]], "relaxed_in": "r²SCAN", "starting_structure": "a guess, made by putting other elements into another crystal's structure, and relaxing or resizing it with learned potentials"}, "ground_state": {"method": "r²SCAN", "program": "dft", "energy_above_hull_meV_per_atom": 20, "magnetic_order": "none"}, "notes_on_the_results": {"notes": ["The plasma frequency is 5.60 eV along a, 4.23 along c and 4.03 along b, with a root mean square of 4.67. On their own k-mesh, these sums have 0.51 states per eV and atom at the Fermi level.", "The resistivity times λ is 11.3 × 10⁻¹⁶ Ω m² along a, 15.3 along c and 17.3 along b, with a harmonic mean of 14.2.", "The remaining notes are on the crystal's structure and ground state.", "The crystal lies 20 meV per atom above another structure of this formula, one from the Materials Project in space group Pnma."]}, "run_times": {"this_property": ["r²SCAN single point with band energies (6 atoms, 384 k-points, bands at 120 k-points): 19 s on 4 vCPUs (Intel Xeon).", "r²SCAN single point with band energies, 4 runs (6 atoms, 384 k-points): from 8 s (bands at 308 k-points) to 12 s (bands at 808 k-points) on 16 vCPUs (Intel Xeon), summing to 40 s.", "BoltzTraP2, band interpolation and Boltzmann transport, 3 runs (6 atoms, 5 bands): from 5 s (120 irreducible k-points) to 7 s (808 irreducible k-points) on 4 vCPUs (AMD EPYC), summing to 18 s.", "Together these used 13 vCPU-minutes."]}}